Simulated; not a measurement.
{"series": "Guests put into the same voids of amorphous W₂N, in which only the guest changes", "guest": "Ag", "host": "amorphous W₂N", "what": "One extra Ag atom, put in turn into each cell's roomiest void and the roomiest that lies 4.5 Å or more from that, and the lowest way that was found out of the place in which it comes to rest. That can be the site of a host atom, which it has pushed away. These are single hops, often uphill or with neighbours moving too, and not a path across the film.", "method": "Plane-wave PAW DFT in our DFT code, in neutral cells at the host's own lattice, with a Gaussian smearing of 0.1 eV and no vibrational terms. r²SCAN relaxed the atoms to about 0.025 eV/Å, and ran climbing-image elastic bands to 0.06, at the one k-point (¼, ¼, ¼) and without the program's default test that a top has only one unstable direction. Its energies are single points with a search for lower electronic states, on a shifted 2×2×2 mesh, with a smooth cutoff centred on 510 eV, and are extrapolated to no smearing. PBEsol and RPBE have the same structures, scaled to the host's volume in that functional, with no relaxation or search of their own, so a very low barrier can come out negative. They start from r²SCAN's state, or for a foreign guest from V to Ni afresh, with a moment on it.", "search": "The learned potential PET-MAD-S 1.6 let the guest fall, up to six times, to any lower state that it found within 2 Å or behind a barrier under 0.3 eV. It then pulled it in up to 16 directions until it rested in a well 2 Å or more away, and relaxed up to six of those paths. r²SCAN ran up to four of the lowest. From r²SCAN's start, another learned potential then made bands to up to 32 points around the guest, and r²SCAN ran up to three of the lowest. Where r²SCAN met a lower start, both searches proposed again from there, for up to six rounds in all. r²SCAN's lowest band from the last start that moves the guest 1.8 Å or more is given, with any that ends in a well preferred. In 4 of the voids a like guest's result pointed to a much lower path or site, so its path, or its whole structure with this guest in its place, was tried too, with more rounds from any lower start. ", "definitions": "The solution energy is the cell's with the guest, less the host's and that of an atom of the guest's element. Where the host relaxed to a lower state once the guest was taken out, that state is the reference (host_settled_by_eV). The barrier is the path's top over its start, and the top over the element is the sum of those two. Any settling of the glass along the path counts in its top and end. Where the guest's resting place includes the chief moves of a still lower state, which the same cell reached once a guest was taken out in another run, that one is the reference (host_settled_in_another_run_by_eV). An element's reference is its crystal, relaxed in each functional: face-centred cubic Ag. A rate is (kT/h) exp(−barrier/kT), with that prefactor assumed, for a guest that is already at the start. It ignores the hop back, and so is no rate of diffusion. Neighbours lie within 0.45 Å of the sum of the two covalent radii. Charges and volumes are Bader's, and are null where the program warned of unstable basins at or beside the guest, and for Be, whose charges proved erratic. Moments are Hirshfeld's, and in a host that is otherwise no magnet a small one on the cell alone may be an artefact. atoms_near lists those within 3.6 Å of the guest, by their x, y and z from it in Å. band is at the one k-point, and gives each image's distance of the guest from its start in Å, and its energy in eV. Of the other bands, an unfinished one was usually stopped as too high, so its top is no saddle, and one to no well ends under 0.05 eV below its top. band's_warnings are the program's own codes. estimated_change_at_a_relaxed_volume_eV comes from the pressures and the bulk modulus, and isn't included in any value.", "lab_check": "This missed its check. It rests on three loose measurements of Cu's activation energy, with a mark of 25% on average. The last probably includes the energy of solution, and our mean top over the element is 58% under it. We found no value that we could use for amorphous Ta–N, Ta–Si–N, Ti–Si–N, W–N or a carbide. In 32 scored cases in metallic glasses the same barrier was on average 53% off, and too low in all. So these single hops' barriers and rates shouldn't be taken for those of long-range diffusion. No solution energy was checked.", "known_errors": "Sites differ, so in nitrides and carbides a case's mean solution energy has a standard error of about 0.24 eV (34% of its typical size), and its mean barrier one of 0.23 eV (18%). In other hosts those are 0.16 eV (26%) and 0.18 eV (16%). A missed path leaves a barrier too high, and a missed site leaves a solution energy too high and usually its barrier too low. A settling of the glass that no run exposed counts as binding, and leaves a solution energy too low. The later rounds of the search lowered the first round's top by over 0.1 eV in 161 of 791 voids. In 5% of hops the motion across the top is chiefly the host's, so the barrier of the guest's own step may differ. In 15 cases, a search twice as hard from another seed moved 90 solution energies by a mean of 0.24 eV (31% of their mean size): 22 down and 14 up by over 0.1 eV, and at worst by 2.0. It moved 88 barriers by a mean of 0.29 eV (22% of their mean size): 22 down and 24 up by over 0.1 eV, and at worst by 2.5. It moved those 15 cases' mean barriers by a mean of 0.16 eV (12% of their mean size). Going from the one k-point to the mesh moved 1309 barriers of voids and vacancies by a mean of 0.05 eV (5% of their mean size), and a 3×3×3 mesh then moved 16 voids' barriers by a mean of 0.02 eV (1% of their mean size). VASP's r²SCAN, on the same structures, differed from 23 barriers by a mean of 0.005 eV (0.5% of their mean size). The test of a top's order left 13 voids' barriers unchanged, 12 of them in metallic glasses. Three more, in trial cells of nitrides, gave no comparison, as the repeat found a lower start. No larger cell was tried.", "the_host": {"cells": "3 periodic cells with no surface, chosen from four or five for a low energy and no strong Bragg peak, though so small a cell can be partly ordered or demixed. Learned potentials quenched them from the melt (PET-MAD-S 1.6 at about 300 K/ps), with springs to keep hot anions from pairing. The learned PET-MAD-S 1.6 annealed each briefly and kept whichever of 520 or more local disturbances, swaps of unlike atoms among them, lowered it, and r²SCAN relaxed it to about zero stress. Such a glass can still settle further, and a deposited film can be more porous, less pure or crystalline.", "atoms_in_a_cell": {"N": 36, "W": 72}, "in_r²SCAN_without_spin": {"density_g_cm3": 16.05, "one_cell's_rough_bulk_modulus_GPa": 280, "states_at_the_Fermi_level_per_eV_and_atom": 0.44, "mean_Bader_charges_e": {"N": -1.51, "W": 0.76}}}, "over_the_voids": {"solution_energy_eV": {"count": 6, "mean": {"r²SCAN": 1.22, "PBEsol": 1.0, "RPBE": 1.28}, "r²SCAN's_range": [0.46, 3.1], "r²SCAN's_standard_error": 0.39, "methods'_agreement_beyond_0.05_eV": {"on_each_member's_sign": {"agree": 6, "disagree": 0}, "on_each_pair's_order": {"agree": 13, "disagree": 2}}}, "barrier_eV": {"count": 6, "mean": {"r²SCAN": 1.72, "PBEsol": 1.59, "RPBE": 1.58}, "r²SCAN's_range": [0.63, 2.58], "r²SCAN's_standard_error": 0.35, "methods'_agreement_beyond_0.05_eV": {"on_each_member's_sign": {"agree": 6, "disagree": 0}, "on_each_pair's_order": {"agree": 13, "disagree": 2}}}, "top_over_the_element_eV": {"count": 6, "mean": {"r²SCAN": 2.94, "PBEsol": 2.59, "RPBE": 2.86}, "r²SCAN's_range": [3.73], "r²SCAN's_standard_error": 0.3, "methods'_agreement_beyond_0.05_eV": {"on_each_member's_sign": {"agree": 6, "disagree": 0}, "on_each_pair's_order": {"agree": 14, "disagree": 1}}}}, "voids": [{"cell": 1, "doubts": ["Some of these results are doubtful; see the notes after them."], "solution_energy_eV": {"r²SCAN": 0.77, "PBEsol": 0.54, "RPBE": 0.99}, "end_over_start_eV": {"r²SCAN": 2.19, "PBEsol": 2.23, "RPBE": 2.01}, "log10_of_the_hop's_rate_per_s": {"100 °C": {"r²SCAN": -21.9, "PBEsol": -20.3, "RPBE": -18.1, "spread": 3.8}, "400 °C": {"r²SCAN": -6.2, "PBEsol": -5.3, "RPBE": -4.1, "spread": 2.1}}, "in_r²SCAN": {"start's_distance_from_the_void_Å": 0.1, "at_the_start": {"neighbours": {"N": {"count": 3, "shortest_Å": 2.27, "mean_Å": 2.39}, "W": {"count": 8, "shortest_Å": 2.73, "mean_Å": 2.93}}, "charge_e": 0.12, "volume_Å³": 15.8, "moment_μB": 0.0, "atoms_near": "N 0.95 2.05 -0.21; N 1.16 -0.34 -2.12; N 1.68 -1.77 0.35; W 0.30 -2.10 1.72; W -1.99 -0.55 1.87; W -2.49 1.28 0.10; N -1.65 1.57 -1.72; W -2.22 -1.65 -0.74; W -0.50 2.66 1.02; N -0.16 -0.39 2.88; W -0.37 0.58 -2.90; N -0.69 -2.69 -1.26; W 2.63 -1.06 -1.16; W 2.10 1.73 -1.92; N -2.15 -0.80 -2.61"}, "host_atoms_displaced_over_1_Å_at_the_start": {}, "estimated_change_at_a_relaxed_volume_eV": {"solution_energy": -0.03, "barrier": -0.06}, "at_the_top": {"neighbours": {"N": {"count": 2, "shortest_Å": 2.28, "mean_Å": 2.34}, "W": {"count": 9, "shortest_Å": 2.65, "mean_Å": 2.94}}, "charge_e": -0.06, "volume_Å³": 16.9, "moment_μB": 0.0, "atoms_near": "N -0.69 1.67 -1.39; N 0.05 -2.30 -0.72; W 0.86 2.50 -0.12; W 0.04 -0.83 2.64; N -1.87 -0.90 1.88; W 1.00 -1.52 -2.21; W -1.42 -2.50 0.57; W 1.57 -2.36 0.76; W 2.61 0.37 1.33; N 1.13 0.75 2.64; W -2.06 2.21 -0.03; W 2.74 0.29 -1.36; N -0.48 -0.78 -3.11; W 0.47 1.30 -3.00"}, "moving_most_across_the_top": "N, 3.0 Å from the guest", "at_the_end": {"neighbours": {"N": {"count": 2, "shortest_Å": 2.28, "mean_Å": 2.34}, "W": {"count": 9, "shortest_Å": 2.62, "mean_Å": 2.96}}, "charge_e": -0.06, "volume_Å³": 17.0, "moment_μB": 0.0}, "jump_Å": 2.04, "neighbours_left_behind": 5, "other_atoms_that_moved_over_1_Å": ["N 1.8", "N 1.2"], "band": [[0.0, 0.0], [0.8, 0.63], [1.7, 1.19], [1.9, 1.69], [2.0, 2.42], [2.0, 2.32], [2.0, 2.04]], "other_bands'_tops_eV": ["2.42", "1.20 (to no well)", "1.20 (to no well)", "1.20 (to no well)", "3.39 (unfinished)", "3.66 (unfinished)"], "moved_with_spin": false, "rise_in_the_cell's_pressure_from_start_to_top_GPa": 1.06}, "notes_on_the_results": {"doubts": ["The motion across the top is chiefly that of other atoms, so the barrier of the hopping atom's own step may differ."]}}, {"cell": 1, "doubts": ["Some of these results are doubtful; see the notes after them."], "solution_energy_eV": {"r²SCAN": 0.81, "PBEsol": 0.59, "RPBE": 0.89}, "end_over_start_eV": {"PBEsol": 0.64, "RPBE": 0.7}, "log10_of_the_hop's_rate_per_s": {"100 °C": {"r²SCAN": -1.9, "PBEsol": -0.6, "RPBE": 0.1, "spread": 2.0}, "400 °C": {"r²SCAN": 5.0, "PBEsol": 5.7, "RPBE": 6.1, "spread": 1.1}}, "in_r²SCAN": {"start's_distance_from_the_void_Å": 0.9, "at_the_start": {"neighbours": {"N": {"count": 1, "shortest_Å": 2.47, "mean_Å": 2.47}, "W": {"count": 7, "shortest_Å": 2.71, "mean_Å": 2.92}}, "charge_e": -0.05, "volume_Å³": 18.4, "moment_μB": 0.0}, "host_atoms_displaced_over_1_Å_at_the_start": {"N": 1, "W": 2}, "rise_in_the_cell's_pressure_on_insertion_GPa": 2.29, "estimated_change_at_a_relaxed_volume_eV": {"solution_energy": -0.09, "barrier": -0.05}, "at_the_top": {"neighbours": {"N": {"count": 2, "shortest_Å": 2.24, "mean_Å": 2.38}, "W": {"count": 9, "shortest_Å": 2.67, "mean_Å": 2.94}}, "charge_e": -0.2, "volume_Å³": 17.8, "moment_μB": 0.0}, "moving_most_across_the_top": "N, 3.1 Å from the guest", "at_the_end": {"neighbours": {"N": {"count": 2, "shortest_Å": 2.28, "mean_Å": 2.39}, "W": {"count": 9, "shortest_Å": 2.65, "mean_Å": 2.94}}, "charge_e": -0.22, "volume_Å³": 18.0, "moment_μB": 0.0}, "jump_Å": 2.06, "neighbours_left_behind": 4, "other_atoms_that_moved_over_1_Å": ["N 1.3"], "band": [[0.0, 0.0], [0.6, 0.35], [1.2, 0.55], [1.8, 0.38], [1.9, 0.65], [2.0, 1.07], [2.0, 0.75], [2.1, 0.79]], "band's_warnings": ["neb_end_point"], "other_bands'_tops_eV": ["1.07", "4.41 (unfinished)"], "moved_with_spin": false, "rise_in_the_cell's_pressure_from_start_to_top_GPa": 0.62}, "notes_on_the_results": {"doubts": ["The motion across the top is chiefly that of other atoms, so the barrier of the hopping atom's own step may differ."]}}, {"cell": 2, "solution_energy_eV": {"PBEsol": 0.91, "RPBE": 1.2}, "barrier_eV": {"PBEsol": 2.65, "RPBE": 2.34}, "top_over_the_element_eV": {"RPBE": 3.54}, "end_over_start_eV": {"PBEsol": 2.45, "RPBE": 2.11}, "log10_of_the_hop's_rate_per_s": {"100 °C": {"r²SCAN": -21.0, "PBEsol": -22.9, "RPBE": -18.7, "spread": 4.2}, "400 °C": {"r²SCAN": -5.6, "PBEsol": -6.7, "RPBE": -4.3, "spread": 2.4}}, "host_settled_in_another_run_by_eV": {"r²SCAN": 0.26}, "in_r²SCAN": {"start's_distance_from_the_void_Å": 1.1, "at_the_start": {"neighbours": {"N": {"count": 1, "shortest_Å": 2.27, "mean_Å": 2.27}, "W": {"count": 8, "shortest_Å": 2.76, "mean_Å": 2.87}}, "charge_e": -0.23, "volume_Å³": 17.0, "moment_μB": 0.0}, "host_atoms_displaced_over_1_Å_at_the_start": {"N": 2}, "rise_in_the_cell's_pressure_on_insertion_GPa": 2.13, "estimated_change_at_a_relaxed_volume_eV": {"solution_energy": -0.1, "barrier": -0.25}, "at_the_top": {"neighbours": {"N": {"count": 3, "shortest_Å": 2.14, "mean_Å": 2.25}, "W": {"count": 9, "shortest_Å": 2.59, "mean_Å": 3.03}}, "charge_e": 0.15, "volume_Å³": 15.9, "moment_μB": 0.0}, "moving_most_across_the_top": "the guest", "at_the_end": {"neighbours": {"N": {"count": 2, "shortest_Å": 2.19, "mean_Å": 2.25}, "W": {"count": 8, "shortest_Å": 2.59, "mean_Å": 2.89}}, "charge_e": 0.04, "volume_Å³": 15.3, "moment_μB": 0.0}, "jump_Å": 2.87, "neighbours_left_behind": 7, "other_atoms_that_moved_over_1_Å": ["N 2.4"], "band": [[0.0, 0.0], [0.0, 0.35], [0.0, 0.85], [0.0, 0.88], [0.0, 0.85], [0.1, 0.68], [0.1, 0.61], [0.5, 1.25], [1.4, 2.31], [2.1, 2.48], [2.9, 2.29]], "other_bands'_tops_eV": ["3.30", "6.15 (unfinished)"], "moved_with_spin": false, "rise_in_the_cell's_pressure_from_start_to_top_GPa": 2.2}}, {"cell": 2, "solution_energy_eV": {"r²SCAN": 1.11, "PBEsol": 1.19}, "barrier_eV": {"r²SCAN": 1.18, "PBEsol": 0.8, "RPBE": 1.06}, "top_over_the_element_eV": {"r²SCAN": 2.29, "PBEsol": 2.0, "RPBE": 2.11}, "end_over_start_eV": {"r²SCAN": 0.43, "PBEsol": 0.52, "RPBE": 0.53}, "log10_of_the_hop's_rate_per_s": {"100 °C": {"r²SCAN": -3.1, "PBEsol": 2.0, "RPBE": -1.5, "spread": 5.1}, "400 °C": {"r²SCAN": 4.3, "PBEsol": 7.1, "RPBE": 5.2, "spread": 2.8}}, "in_r²SCAN": {"start's_distance_from_the_void_Å": 2.4, "at_the_start": {"neighbours": {"N": {"count": 1, "shortest_Å": 2.32, "mean_Å": 2.32}, "W": {"count": 8, "shortest_Å": 2.56, "mean_Å": 2.87}}, "charge_e": -0.16, "volume_Å³": 16.6, "moment_μB": 0.0}, "host_atoms_displaced_over_1_Å_at_the_start": {"N": 4, "W": 2}, "rise_in_the_cell's_pressure_on_insertion_GPa": 4.47, "estimated_change_at_a_relaxed_volume_eV": {"solution_energy": -0.33, "barrier": 0.08}, "at_the_top": {"neighbours": {"N": {"count": 1, "shortest_Å": 2.08, "mean_Å": 2.08}, "W": {"count": 7, "shortest_Å": 2.47, "mean_Å": 2.77}}, "charge_e": -0.42, "volume_Å³": 17.0, "moment_μB": 0.0, "atoms_near": "N -0.76 -1.56 -1.15; W 1.06 1.01 1.99; W -2.22 1.39 0.37; W 2.26 -0.83 -1.17; W -0.58 -0.15 -2.70; W 1.99 1.94 -0.31; N -2.36 0.57 -1.50; W -0.52 -2.78 0.50; N 0.72 -0.98 2.79; W -1.28 -0.43 2.86; N 2.27 1.03 -2.09; N -1.24 2.82 1.21; N -2.82 0.19 1.79; W -2.80 -1.58 -1.60"}, "moving_most_across_the_top": "W, 2.5 Å from the guest", "at_the_end": {"neighbours": {"N": {"count": 1, "shortest_Å": 2.21, "mean_Å": 2.21}, "W": {"count": 10, "shortest_Å": 2.56, "mean_Å": 2.96}}, "charge_e": -0.33, "volume_Å³": 16.6, "moment_μB": 0.0}, "jump_Å": 2.74, "neighbours_left_behind": 6, "other_atoms_that_moved_over_1_Å": ["W 2.0", "W 1.5", "N 1.1"], "band": [[0.0, 0.0], [0.3, 0.42], [0.3, 0.53], [1.0, 0.82], [1.4], [1.6, 1.17], [2.0, 1.01], [1.9, 0.24], [2.5, 0.62], [2.7, 0.41], [2.7, 0.32]], "band's_warnings": ["neb_end_point"], "other_bands'_tops_eV": ["1.82", "2.79", "3.77 (unfinished)"], "moved_with_spin": false, "rise_in_the_cell's_pressure_from_start_to_top_GPa": -0.58}}, {"cell": 3, "solution_energy_eV": {"r²SCAN": 3.1, "PBEsol": 2.61, "RPBE": 3.08}, "barrier_eV": {"r²SCAN": 0.63, "PBEsol": 0.44, "RPBE": 0.64}, "top_over_the_element_eV": {"r²SCAN": 3.73, "PBEsol": 3.05, "RPBE": 3.73}, "end_over_start_eV": {"r²SCAN": -1.16, "PBEsol": -0.98}, "log10_of_the_hop's_rate_per_s": {"100 °C": {"r²SCAN": 4.4, "PBEsol": 6.9, "RPBE": 4.2, "spread": 2.7}, "400 °C": {"r²SCAN": 8.5, "PBEsol": 9.8, "RPBE": 8.3, "spread": 1.5}}, "in_r²SCAN": {"start's_distance_from_the_void_Å": 0.8, "at_the_start": {"neighbours": {"N": {"count": 2, "shortest_Å": 2.22, "mean_Å": 2.4}, "W": {"count": 7, "shortest_Å": 2.63, "mean_Å": 2.81}}, "charge_e": -0.03, "volume_Å³": 15.5, "moment_μB": 0.0, "atoms_near": "N -2.12 0.12 0.66; N -1.73 0.75 -1.76; W 1.64 -2.03 0.33; W -1.15 1.19 2.06; W -0.59 -0.83 -2.45; N 0.60 2.30 -1.34; W 2.12 1.75 -0.31; W 1.63 0.59 2.16; N 0.79 -2.08 -1.65; N 2.76 -0.25 0.75; W -0.86 -2.79 -0.57; N 1.01 -1.71 2.31; N -1.32 2.75 0.67; W -3.04 -0.69 -0.91; N 1.10 0.09 -3.06; N -1.76 -2.48 1.25"}, "host_atoms_displaced_over_1_Å_at_the_start": {"N": 1}, "rise_in_the_cell's_pressure_on_insertion_GPa": 2.21, "estimated_change_at_a_relaxed_volume_eV": {"solution_energy": -0.08, "barrier": 0.05}, "at_the_top": {"neighbours": {"N": {"count": 1, "shortest_Å": 2.43, "mean_Å": 2.43}, "W": {"count": 7, "shortest_Å": 2.69, "mean_Å": 2.88}}, "charge_e": 0.01, "volume_Å³": 16.4, "moment_μB": 0.0}, "moving_most_across_the_top": "N, 2.4 Å from the guest", "at_the_end": {"neighbours": {"N": {"count": 1, "shortest_Å": 2.55, "mean_Å": 2.55}, "W": {"count": 8, "shortest_Å": 2.81, "mean_Å": 2.99}}, "charge_e": -0.1, "volume_Å³": 18.4, "moment_μB": 0.0}, "jump_Å": 2.2, "neighbours_left_behind": 6, "other_atoms_that_moved_over_1_Å": ["N 3.0", "W 1.8", "N 1.1", "N 1.0"], "band": [[0.0, 0.0], [0.2, 0.08], [0.3, 0.33], [0.5, 0.48], [0.8, 0.6], [1.2, 0.47], [1.6, -0.72], [1.9, -0.87], [2.0, -1.1], [2.1, -1.05], [2.2, -1.23]], "other_bands'_tops_eV": ["0.60", "1.77 (unfinished)", "2.21 (unfinished)", "3.02 (unfinished)"], "moved_with_spin": false, "rise_in_the_cell's_pressure_from_start_to_top_GPa": -0.89}}, {"cell": 3, "doubts": ["Some of these results are doubtful; see the notes after them."], "solution_energy_eV": {"r²SCAN": 0.46, "PBEsol": 0.17, "RPBE": 0.47}, "barrier_eV": {"r²SCAN": 2.33, "PBEsol": 2.18, "RPBE": 2.19}, "top_over_the_element_eV": {"r²SCAN": 2.79, "PBEsol": 2.35, "RPBE": 2.66}, "end_over_start_eV": {"r²SCAN": 1.63, "PBEsol": 1.81, "RPBE": 1.67}, "log10_of_the_hop's_rate_per_s": {"100 °C": {"r²SCAN": -18.6, "PBEsol": -16.6, "RPBE": -16.7, "spread": 2.0}, "400 °C": {"r²SCAN": -4.3, "PBEsol": -3.2, "RPBE": -3.2, "spread": 1.1}}, "host_settled_by_eV": {"r²SCAN": 0.88}, "in_r²SCAN": {"start's_distance_from_the_void_Å": 1.1, "at_the_start": {"neighbours": {"N": {"count": 1, "shortest_Å": 2.59, "mean_Å": 2.59}, "W": {"count": 8, "shortest_Å": 2.67, "mean_Å": 2.89}}, "charge_e": -0.33, "volume_Å³": 17.2, "moment_μB": 0.0}, "host_atoms_displaced_over_1_Å_at_the_start": {"N": 5, "W": 3}, "rise_in_the_cell's_pressure_on_insertion_GPa": 1.85, "estimated_change_at_a_relaxed_volume_eV": {"solution_energy": -0.06, "barrier": -0.11}, "at_the_top": {"neighbours": {"N": {"count": 1, "shortest_Å": 2.17, "mean_Å": 2.17}, "W": {"count": 9, "shortest_Å": 2.51, "mean_Å": 2.89}}, "charge_e": -0.37, "volume_Å³": 17.7, "moment_μB": 0.0}, "moving_most_across_the_top": "the guest", "at_the_end": {"neighbours": {"W": {"count": 12, "shortest_Å": 2.6, "mean_Å": 2.93}}, "charge_e": -0.4, "volume_Å³": 15.7, "moment_μB": 0.0}, "jump_Å": 4.23, "neighbours_left_behind": 6, "other_atoms_that_moved_over_1_Å": ["W 1.9"], "band": [[0.0, 0.0], [0.3, 0.47], [0.9, 0.39], [1.1, 0.85], [2.0, 2.02], [2.9, 2.42], [3.1, 2.41], [3.6, 2.13], [3.9, 1.89], [4.0, 2.03], [4.2, 1.63]], "other_bands'_tops_eV": ["2.50", "2.63 (unfinished)", "3.84 (unfinished)", "3.85 (unfinished)"], "moved_with_spin": false, "rise_in_the_cell's_pressure_from_start_to_top_GPa": 1.34}, "notes_on_the_results": {"doubts": ["The host settled by 0.9 eV around this guest, so its cell is no longer quite the one that other guests met."]}}], "run_times": ["a search for paths on the learned potential PET-MAD-S 1.6 (109 atoms): 5,897 s on 16 vCPUs (AMD EPYC).", "r²SCAN relaxations and elastic bands in our DFT code, for a guest in a void, 22 runs (109 atoms): 16 to 137 s each on one H200.", "searches for saddles and their ends with a learned potential, and not DFT, 12 runs (109 atoms): 22 to 169 s each on one shared H100.", "r²SCAN relaxations and elastic bands in our DFT code, for a guest in a void, 10 runs (109 atoms): 22 to 70 s each on one H100.", "searches for lower electronic states, and single points in r²SCAN, PBEsol and RPBE, in our DFT code, 7 runs (108 to 109 atoms): 32 to 97 s each on one H200.", "a search for paths on the learned potential PET-MAD-S 1.6, 8 runs (109 atoms): 1,236 to 2,693 s each on 4 vCPUs (AMD EPYC, AMD EPYC 9755).", "searches for lower electronic states, and single points in r²SCAN, PBEsol and RPBE, in our DFT code, 3 runs (108 to 109 atoms): 37 to 98 s each on one H100.", "r²SCAN relaxation of an element's crystal in our DFT code (1 atoms): 8 s on 8 vCPUs (AMD EPYC).", "PBEsol relaxation of an element's crystal in our DFT code (1 atoms): 6 s on 8 vCPUs (AMD EPYC).", "RPBE relaxation of an element's crystal in our DFT code (1 atoms): 7 s on 8 vCPUs (AMD EPYC)."]}